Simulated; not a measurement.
{"formula": "Ca2LaMoO6", "space_group": "P-1", "property": "band gap", "method": {"name": "HSE06, without phonons or spin–orbit coupling", "program": "dft", "known_error": "In our one test on a magnet of a 4d or 5d metal HSE06's gap was about 2 eV wider than the measured one, and in 44 magnetic insulators of 3d metals it missed by 0.7 eV on average."}, "notes": ["Whether the gap is direct is judged in the zone of the magnetic cell, which is twice as large as the crystal's primitive cell and folds its bands.", "An atomic sphere holds only a third to three quarters of a 4d or 5d ion's spin.", "The remaining notes are on the crystal's structure and ground state.", "The gap in r²SCAN+U may be too narrow, but a U on Mo or W can also open a gap in a crystal that is really a metal.", "r²SCAN+U can choose the wrong magnetic order, or give one to a crystal that really has none.", "A U can give moments to a compound with one d electron that really has none, as it does the metal SrVO₃, and VO₂, whose ions really pair."], "caution": "Some of these results are doubtful; see the notes after them.", "values": {"band_gap_eV": 1.72, "gap_type": "indirect", "least_direct_gap_eV": 1.76, "sizes_of_the_largest_moments_within_atomic_spheres_μB": {"Mo": 0.52}}, "structure": {"cell": {"a": 5.597, "b": 5.608, "c": 6.354, "alpha": 90.33, "beta": 115.72, "gamma": 119.41}, "sites": [["Ca", "2i", 0.4031, 0.1967, 0.6074], ["La", "1a", 0, 0, 0], ["Mo", "1g", 0, 0.5, 0.5], ["O", "2i", 0.0684, 0.2339, 0.6974], ["O", "2i", 0.1265, 0.3834, 0.3039], ["O", "2i", 0.4603, 0.8278, 0.7032]], "relaxed_in": "r²SCAN+U (U = 2.7 eV on Mo)", "starting_structure": "a calculated one from the Alexandria database"}, "ground_state": {"method": "r²SCAN+U", "program": "dft", "energy_above_hull_meV_per_atom": 96, "band_gap_eV": 1.36, "magnetic_order": "antiferromagnetic"}, "notes_on_the_results": {"notes": ["HSE06 can hold up moments and open a false gap in a compound of a 4d or 5d metal that is really a metal, as many ruthenates and molybdates are."]}, "run_times": {"this_property": ["HSE06 single point with band energies, 2 runs (20 atoms, 24 k-points, bands at 6 k-points, spin-polarised): 46 to 50 s each on 16 vCPUs (AMD EPYC).", "PBEsol+U single point, 2 runs (20 atoms, 12 k-points, spin-polarised): 11 s each on 4 vCPUs (AMD EPYC).", "PBEsol+U search for the lowest filling of the orbitals (20 atoms, 12 k-points, spin-polarised, light settings): 2.1 min on 4 vCPUs (AMD EPYC).", "Together these used 35 vCPU-minutes."]}}